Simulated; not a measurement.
{"formula": "TiNb2O7", "space_group": "Cm", "property": "surface energy and band edges", "of": {"face": "(0 1 0)", "termination": "TiNb2O7, with TiNb2O7 at 1.89 Å beneath it as cut"}, "method": {"name": "r²SCAN on a slab, with HSE06 for the band edges that are marked so", "program": "dft", "known_error": "In our tests on ten faces, ionisation energies were on average 0.4 eV off in HSE06 and 0.8 in r²SCAN, and up to 1.1 and 1.7 too low (MgO), and seven faces' affinities 0.3 and 0.4 eV off on average, and up to 0.9 and 1.2; the surface energy is untested."}, "notes": ["The band edges are the crystal's own, and leave out the face's states in the gap.", "The cut breaks 5.6 Nb–O (1.95 to 1.98 Å) and 2.8 Ti–O (1.88 to 1.99 Å) bonds per nm², for the two new faces together.", "The slab is bare and stoichiometric. A learned potential (PET-OMat) chose its cut and starting positions, from which r²SCAN relaxed it, with its middle held. A reconstruction may have been missed.", "The remaining notes are on the crystal's structure and ground state.", "The gap in r²SCAN is typically 20 to 30% too narrow, by our tests."], "caution": "Some of these results are doubtful; see the notes after them.", "values": {"surface_energy_J_per_m2": 0.96, "ionisation_energy_eV": 6.96, "electron_affinity_eV": 5.06, "ionisation_energy_hse06_eV": 7.58, "electron_affinity_hse06_eV": 4.79, "gap_at_face_eV": 0.49, "filled_surface_states_above_valence_top_eV": 1.41, "tensile_surface_stress_averaged_over_directions_N_per_m": 2.4, "outer_atoms_move_out_from_slab_middle_A": {"Ti": {"least": -0.22, "greatest": -0.07}, "Nb": -0.02, "O": {"least": -0.22, "greatest": 0.53}}}, "structure": {"cell": {"a": 20.539, "b": 3.77, "c": 12.015, "beta": 120.13}, "sites": [["Ti", "2a", 0, 0, 0], ["Ti", "2a", 0.0789, 0, 0.6451], ["Ti", "2a", 0.2908, 0, 0.3643], ["Nb", "2a", 0.11, 0, 0.3649], ["Nb", "2a", 0.1818, 0, 0.0055], ["Nb", "2a", 0.7069, 0, 0.6413], ["Nb", "2a", 0.8213, 0, 0.0083], ["Nb", "2a", 0.892, 0, 0.6343], ["Nb", "2a", 0.9248, 0, 0.3746], ["O", "2a", 0.0259, 0, 0.4222], ["O", "2a", 0.048, 0, 0.1972], ["O", "2a", 0.0995, 0, 0.0188], ["O", "2a", 0.1261, 0, 0.815], ["O", "2a", 0.1736, 0, 0.6023], ["O", "2a", 0.2067, 0, 0.3805], ["O", "2a", 0.2504, 0, 0.1974], ["O", "2a", 0.2936, 0, 1.003], ["O", "2a", 0.3708, 0, 0.5817], ["O", "2a", 0.4037, 0, 0.3845], ["O", "2a", 0.4991, 0, -0.0004], ["O", "2a", 0.598, 0, 0.6291], ["O", "2a", 0.6261, 0, 0.4234], ["O", "2a", 0.7103, 0, 0.0074], ["O", "2a", 0.7526, 0, 0.8136], ["O", "2a", 0.7898, 0, 0.6196], ["O", "2a", 0.8264, 0, 0.4044], ["O", "2a", 0.8776, 0, 0.1976], ["O", "2a", 0.9014, 0, 0.9899], ["O", "2a", 0.9494, 0, 0.8037], ["O", "2a", 0.9754, 0, 0.5872]], "relaxed_in": "r²SCAN", "starting_structure": "a calculated one from the Materials Project", "slab": {"atoms": 270, "thickness_A": 17.0, "surface_cell": {"a": 12.01, "b": 17.84, "gamma": 84.5}}}, "ground_state": {"method": "r²SCAN", "program": "dft", "energy_above_hull_meV_per_atom": 24, "magnetic_order": "none"}, "notes_on_the_results": {"notes": ["The surface stress isn't converged with thickness: a thinner slab gives 2.9 N/m.", "The remaining notes are on the crystal's structure and ground state.", "Another structure of this formula, one from the Materials Project in space group P1, lies 19 meV per atom below the crystal."]}, "run_times": {"this_property": ["The learned potential PET-OMat, first guess at the structure, which DFT may not use (30 atoms): 19 s on 4 vCPUs (AMD EPYC).", "The learned potential PET-OMat, screening and relaxations of candidate slabs, 4 runs: from 10 s (at most 128 atoms) to 13 min (at most 128 atoms, 13 faces) on 16 vCPUs (AMD EPYC), summing to 23 min.", "r²SCAN single point, 6 runs: from 18 s (30 atoms, 52 k-points) to 5.1 min (270 atoms, 6 k-points, cell with vacuum) on 16 vCPUs (AMD EPYC), summing to 8.9 min.", "r²SCAN single point (30 atoms, 36 k-points): 40 s on 4 vCPUs (AMD EPYC).", "r²SCAN relaxation in a fixed cell, 2 runs (2 k-points, cell with vacuum): 1.9 min (180 atoms, 7 steps) and 4.7 min (270 atoms, 10 steps) on 16 vCPUs (AMD EPYC).", "r²SCAN single point with band energies (270 atoms, 6 k-points, bands at 14 k-points, cell with vacuum): 15 min on 16 vCPUs (AMD EPYC).", "r²SCAN single point with band energies, 2 runs (30 atoms, 24 k-points, bands at 1 k-point): 25 to 27 s each on 4 vCPUs (AMD EPYC).", "HSE06 single point (30 atoms, 24 k-points): 39 s on 16 vCPUs (AMD EPYC).", "HSE06 single point (180 atoms, 2 k-points, cell with vacuum): 7.7 min on 16 vCPUs (AMD EPYC).", "Together these used 17 vCPU-hours.", "These runs were for 2 cuts of its faces together."]}}